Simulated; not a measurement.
{"formula": "Rb3KNa2Bi2", "space_group": "P3m1", "property": "lattice thermal conductivity", "of": {"temperature_K": 300}, "method": {"name": "the phonons' Boltzmann equation with three-phonon, four-phonon and isotope scattering, and wave-like tunnelling between branches, on forces from r²SCAN+rVV10", "program": "The DFT code, phono3py 4.13 and FourPhonon 1.3, with our own scripts for the force constants", "known_error": "In our test of r²SCAN near 300 K on 44 crystals that are bonded in three dimensions, it lay typically 13% above single crystals' measured values and 50% above polycrystals', and one in ten was off by a factor of 2."}, "notes": ["Rb and K are ordered here on sites with like surroundings, over which a real sample may mix them at random. The conductivity is the ordered model's. Scattering by disorder is left out, so the disordered alloy's may be several times lower, above all where it mixes unlike masses.", "The conductivity is a mean over directions, for the perfect lattice as it is at 0 K, whether or not that survives to this temperature.", "The force constants were fitted to the forces in 170 randomly displaced supercells, with Born charges found by perturbation theory with r²SCAN.", "The strongest bonds set the cubic forces' share, which says little of a loosely held atom.", "The carriers' medians are weighted by the heat that each mode carries, and that of the free path needn't be the product of the other two. These medians follow whichever modes still carry the heat, so more scattering can raise them.", "Branches are counted from the lowest at each wavevector.", "The phonons' mesh has 1,183 wavevectors, and a listed mode's share of the heat is that of all its equivalent wavevectors together. The modes nearest Γ also stand for the longer waves that the mesh misses, so their shares, and those of the lowest frequencies, depend on the mesh.", "Tunnelling between branches is in the conductivity, and is left out of the shares of the heat and of the medians.", "An element's sites are numbered in the order in which the structure lists them.", "Wavevectors q are in the reciprocal axes of the conventional cell.", "The vibrations are calculated without spin–orbit coupling, which can shift them with such heavy atoms.", "The remaining notes are on the crystal's structure and ground state.", "Without spin–orbit coupling, the gap in r²SCAN+rVV10 of a compound of Pb, Bi or Po can be far wider than the real one, as it is in PbTe and Bi₂Te₃.", "With spin–orbit coupling a gap in r²SCAN+rVV10 is usually too narrow, so it needn't be nearer the real one than the gap without."], "structure": {"cell": {"a": 5.76, "c": 11.579}, "sites": [["Rb", "1a", 0, 0, 0], ["Rb", "1a", 0, 0, 0.3299], ["Rb", "1b", "1/3", "2/3", 0.503], ["K", "1b", "1/3", "2/3", 0.8302], ["Na", "1c", "2/3", "1/3", 0.1619], ["Na", "1c", "2/3", "1/3", 0.6754], ["Bi", "1a", 0, 0, 0.6708], ["Bi", "1b", "1/3", "2/3", 0.1628]], "relaxed_in": "r²SCAN+rVV10", "starting_structure": "a calculated one from the Open Quantum Materials Database"}, "values": {"conductivity_W_per_m_K": 0.79, "conductivity_by_axis_W_per_m_K": {"a": 0.89, "b": 0.89, "c": 0.6}, "isotopically_pure_conductivity_W_per_m_K": 0.79, "conductivity_in_100_nm_grains_W_per_m_K": 0.62, "conductivity_by_axis_within_one_100_nm_grain_W_per_m_K": {"a": 0.7, "b": 0.7, "c": 0.46}, "frequency_below_which_heat_is_carried_in_100_nm_grains_cm-1": {"50%": 29, "90%": 57}, "percent_of_heat_by_the_lowest_three_branches_in_100_nm_grains": 62, "lattice_thermal_diffusivity_mm2_per_s": 0.81, "isochoric_heat_capacity_MJ_per_m3_K": 0.98, "heat_carriers": {"median_free_path_nm": 17, "median_speed_km_per_s": 1.4, "median_lifetime_ps": 12, "percent_of_heat_capacity_that_carries_half_the_heat": 1.5}, "frequency_below_which_heat_is_carried_cm-1": {"50%": 24, "90%": 50}, "percent_of_heat_by_frequency_cm-1": {"0 to 10": 9, "10 to 20": 29, "20 to 30": 24, "30 to 40": 17, "40 to 50": 10, "50 to 60": 3, "60 to 70": 3, "over 70": 4}, "percent_of_heat_by_branch": {"1": 22, "2": 23, "3": 25, "4": 8, "5": 10, "6": 4, "7 to 24": 9}, "modes_that_carry_the_most_heat": [{"branch": 3, "at": "q = (1/13, 0, 0)", "equivalent_wavevectors": 6, "frequency_cm-1": 14, "speed_km_per_s": 2.6, "lifetime_ps": 49, "percent_of_heat": 5.7}, {"branch": 1, "at": "q = (1/13, 0, 0)", "equivalent_wavevectors": 6, "frequency_cm-1": 7, "speed_km_per_s": 1.3, "lifetime_ps": 100, "percent_of_heat": 3.0}, {"branch": 3, "at": "q = (0, 1/13, 1/7)", "equivalent_wavevectors": 6, "frequency_cm-1": 16, "speed_km_per_s": 2.4, "lifetime_ps": 38, "percent_of_heat": 3.0}, {"branch": 3, "at": "q = (1/13, 0, 1/7)", "equivalent_wavevectors": 6, "frequency_cm-1": 16, "speed_km_per_s": 2.4, "lifetime_ps": 29, "percent_of_heat": 2.3}, {"branch": 3, "at": "q = (1/13, 1/13, 1/7)", "equivalent_wavevectors": 12, "frequency_cm-1": 25, "speed_km_per_s": 2.3, "lifetime_ps": 17, "percent_of_heat": 2.0}, {"branch": 2, "at": "q = (1/13, 1/13, 1/7)", "equivalent_wavevectors": 12, "frequency_cm-1": 15, "speed_km_per_s": 1.6, "lifetime_ps": 24, "percent_of_heat": 1.3}, {"branch": 1, "at": "q = (1/13, 0, 1/7)", "equivalent_wavevectors": 6, "frequency_cm-1": 10, "speed_km_per_s": 1.5, "lifetime_ps": 44, "percent_of_heat": 1.3}, {"branch": 3, "at": "q = (1/13, 1/13, 0)", "equivalent_wavevectors": 6, "frequency_cm-1": 23, "speed_km_per_s": 2.4, "lifetime_ps": 19, "percent_of_heat": 1.3}], "heat_capacity_weighted_anharmonic_linewidth_percent_of_frequency": 3.4, "cubic_forces_at_classical_thermal_displacements_percent_of_harmonic": 24, "four_phonon_percent_of_heat_carrying_phonons_scattering": 12, "tunnelling_percent_of_conductivity": 7}, "ground_state": {"method": "r²SCAN+rVV10", "program": "dft", "energy_above_hull_meV_per_atom": 3, "magnetic_order": "none"}, "notes_on_the_results": {"notes": ["The conductivity would be 14% higher without four-phonon scattering, and 1% lower in the relaxation-time approximation.", "Our own correction for the longest sound waves, which phono3py's mesh samples poorly, gives 10% of the conductivity.", "The grains' walls are taken to scatter every phonon. The conductivity in grains includes 0.06 W/(m K) of tunnelling, which was calculated again with the walls' scattering added to the modes' widths. The values by axis within one grain include tunnelling.", "Tunnelling isn't calculated again for the mean values without four-phonon scattering and with one isotope of each element, but is held at 0.06 W/(m K).", "By the fitted force constants, the lowest optical mode at Γ is 29 cm⁻¹, moving the atoms mostly perpendicular to c, with 73% of its kinetic energy on Bi (41% on Bi1 and 32% on Bi2) and 19% on Rb; and the lowest mode of the waves that double the cell, at A, is 18 cm⁻¹, moving the atoms mostly perpendicular to c, with 56% of its kinetic energy on Bi (56% on Bi2) and 37% on Rb (18% on Rb2 and 17% on Rb1). Under 40 cm⁻¹ the fit can be off by tens of cm⁻¹, and can hide a weak instability. A mode can be low because its atoms are heavy, so these shares needn't show which atom is held most loosely.", "A separate calculation of its harmonic spectrum, by frozen waves, found no imaginary mode at its own wavevectors."]}, "run_times": {"this_property": ["Drawing of randomly displaced supercells: 1 s on 4 vCPUs (AMD EPYC).", "r²SCAN+rVV10 single point, 174 runs: from 9 s (24 atoms, 18 k-points) to 87 s (40 atoms, 36 k-points) on 16 vCPUs (Intel Xeon), summing to 99 min.", "r²SCAN DFPT permittivity and Born charges with their ground state (8 atoms, 196 k-points, further k-points of its own for the field's response): 2.7 min on 16 vCPUs (Intel Xeon).", "phono3py and FourPhonon, phonon Boltzmann transport with three-phonon scattering and randomly sampled four-phonon processes, after a fit of force constants to given forces (8 atoms, 1,183 three-phonon q-points): 3.8 min on 16 vCPUs (AMD EPYC).", "Together these used 28 vCPU-hours."]}}